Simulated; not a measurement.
{"material": "Rh₂Sn on Ge(110)", "family": "metallic compounds on silicon and germanium", "design": {"semiconductor": "Ge", "face": "(110)", "contact": "Rh2Sn"}, "name": "Rh₂Sn on Ge(110)", "semiconductor": "Ge", "semiconductor_face": "(110)", "contact": "Rh2Sn", "contact_structure": "relaxed from COD 1522864", "contact_space_group": "Pnma", "spin": "none, so any magnetic order is left out", "terminating_element": null, "segregated_element": null, "method": "Periodic cells of alternating semiconductor and contact, each with two interfaces and its own orientation of the contact, which takes the strain. The learned potential PET-MAD chose each cell's endings and arrangement. Our DFT code then relaxed all but the semiconductor's middle in r²SCAN (PAW, 480 eV). A barrier joins r²SCAN's Fermi level to the bulk's HSE06 band edges through the electrostatic potential in that middle, with spin–orbit coupling in the valence edge. It and the interface energy are means of the cell's two interfaces. The interface energy is against the bulk semiconductor and the strained contact, whose strain energy is the learned potential's, at the chemical potentials given, which are in the middle of any range that is left free, and against the pure element for any added atoms. That with no reservoir has each cell at the potentials that favour it least, of those that the two crystals allow. A relaxation has settled once its forces are under 0.12 eV/Å and the next step promises under 0.03 eV, or once they are under 0.35 eV/Å and two steps have gained under 0.03 eV.", "check_against_measurements": {"summary": "This method failed its comparison with measurements on such contacts. Against published barriers of 12 compound contacts on Si and Ge, half of them sputtered nitrides and most with one reading, it was 0.30 eV off (root mean square). The difference between two contacts was 0.36 eV off, which is worse than the 0.26 eV of predicting none, and had the right sign in only 7 of 18 pairs that differ by 0.2 eV or more. Three of the nitrides, including the worst miss, had an amorphous layer at the interface, which the calculation lacks, but it fails without them too. SiGe and interface energies are unchecked. So these values are this method's, and aren't known to be a real contact's.", "properties": {}}, "known_limit": "In the comparison with measurements, six of the seven contacts on Ge whose electron barriers were calculated under 0.35 eV measure 0.49 to 0.60 eV. So a low calculated electron barrier on Ge, or a high one for holes, is probably not a real contact's.", "notes": ["every interface is clean and at 0 K; the search lets the outer 3 to 4 Å of each crystal mix, which for a reactive metal can take up most or all of the contact, as that may be only 11 Å thick", "the search is short and can miss the lowest arrangement, and the barriers have no image lowering or band bending", "the k-mesh is shifted to leave out the zone's centre, so states at a band's very edge aren't sampled; a negative barrier means that the Fermi level lies in the band, and its size is rough", "VASP supplied the band edges' small steps from the k-mesh to the true extrema, and the spin–orbit shift"], "caution": "Some of these results are doubtful; see the notes after them.", "electron_barrier_eV": 0.63, "hole_barrier_eV": 0.02, "hse06_band_gap_eV": 0.65, "interface_energy_J_per_m2": 0.09, "interface_energy_with_no_reservoir_J_per_m2": 0.45, "values_are": "means over the cells", "cells_without_a_result": 0, "barrier_standard_error_eV": 0.08, "barrier_standard_error_is": "from the 0.14 eV by which such a contact's cells usually scatter", "chemical_potentials_against_the_elements_eV": {"Ge": 0.0, "Rh": -0.31, "Sn": -0.62}, "cells": [{"contact_face": "(001)", "contact_strains_percent": [2.3, -5.0], "area_angstrom2": 45.6, "formula": "Ge51Rh39Sn16", "electron_barrier_eV": 0.65, "hole_barrier_eV": 0.0, "interface_energy_J_per_m2": -0.02, "rough_electron_barriers_at_the_semiconductors_upper_and_lower_faces_from_the_field_in_its_middle_eV": [0.72, 0.58], "depth_of_the_deepest_atom_whose_bonding_differs_from_the_bulks_angstrom": 3.6, "k_mesh": [4, 4, 1], "largest_force_eV_per_angstrom": 0.078, "relaxation_settled": true, "thickest_mixed_layer_angstrom": 2.2, "contact_atoms": 55, "contact_atoms_over_3.6_angstrom_from_the_semiconductors": 36, "structure_from_the_learned_potential": {"lattice_angstrom": [[4.013, 5.676, 0.0], [-4.013, 5.676, 0.0], [0.076, 4.487, 43.384]], "species": ["Sn", "Sn", "Rh", "Rh", "Rh", "Rh", "Sn", "Sn", "Rh", "Rh", "Rh", "Rh", "Ge", "Ge", "Ge", "Ge", "Rh", "Ge", "Ge", "Ge", "Ge", "Ge", "Ge", "Ge", "Ge", "Ge", "Ge", "Ge", "Ge", "Ge", "Ge", "Ge", "Ge", "Ge", "Ge", "Ge", "Ge", "Ge", "Ge", "Ge", "Ge", "Ge", "Ge", "Ge", "Ge", "Ge", "Ge", "Ge", "Ge", "Ge", "Ge", "Ge", "Ge", "Ge", "Ge", "Ge", "Ge", "Ge", "Ge", "Rh", "Ge", "Ge", "Ge", "Rh", "Ge", "Ge", "Rh", "Rh", "Rh", "Rh", "Sn", "Sn", "Rh", "Rh", "Rh", "Rh", "Sn", "Sn", "Rh", "Rh", "Rh", "Rh", "Sn", "Sn", "Rh", "Rh", "Rh", "Rh", "Sn", "Sn", "Rh", "Rh", "Rh", "Rh", "Sn", "Sn", "Rh", "Rh", "Rh", "Rh", "Sn", "Sn", "Rh", "Rh", "Rh", "Rh"], "cartesian_positions_angstrom": [[1.974, 6.738, -17.213], [-1.985, 6.739, -17.213], [-1.996, 4.029, -16.939], [1.988, 4.029, -16.938], [-0.005, 0.174, -15.876], [-0.006, 5.792, -15.79], [-0.004, 8.813, -15.481], [-0.004, 3.152, -15.409], [1.98, 7.33, -14.24], [-1.993, 7.331, -14.238], [-2.135, 4.541, -13.983], [2.129, 4.542, -13.987], [-0.006, 0.528, -13.524], [-0.006, 6.094, -13.439], [1.986, 2.818, -12.114], [2.029, 8.492, -12.115], [0.0, 4.154, -12.121], [0.0, 9.953, -11.962], [0.002, 5.509, -10.17], [-1.938, 7.081, -10.045], [1.945, 7.079, -10.045], [0.004, 0.075, -10.001], [2.012, 2.831, -8.043], [2.003, 8.506, -8.044], [0.002, 4.255, -8.041], [0.002, 9.943, -8.027], [-2.007, 7.095, -6.02], [2.007, 7.095, -6.02], [-4.013, 5.676, -6.02], [0.0, 5.676, -6.02], [0.0, 9.932, -4.013], [0.0, 4.257, -4.013], [-2.007, 8.514, -4.013], [-2.007, 2.838, -4.013], [-2.007, 7.095, -2.007], [2.007, 7.095, -2.007], [-4.013, 5.676, -2.007], [0.0, 5.676, -2.007], [0.0, 9.932, 0.0], [0.0, 4.257, 0.0], [-2.007, 8.514, 0.0], [-2.007, 2.838, 0.0], [-2.007, 7.095, 2.007], [2.007, 7.095, 2.007], [-4.013, 5.676, 2.007], [0.0, 5.676, 2.007], [0.0, 9.932, 4.013], [0.0, 4.257, 4.013], [-2.007, 8.514, 4.013], [-2.007, 2.838, 4.013], [-2.007, 7.095, 6.02], [2.007, 7.095, 6.02], [-4.013, 5.676, 6.02], [0.0, 5.676, 6.02], [2.046, 2.923, 7.906], [-2.093, 2.706, 8.089], [-0.083, 4.231, 8.26], [-1.558, 6.557, 9.615], [-3.653, 5.296, 8.437], [-0.121, 8.803, 9.465], [-1.126, 1.164, 9.734], [2.237, 4.391, 10.635], [-2.504, 4.232, 10.859], [-0.124, 4.816, 10.742], [0.066, 7.457, 11.613], [0.07, 2.268, 11.621], [2.15, 6.309, 12.145], [-2.12, 6.299, 12.122], [-2.088, 9.108, 12.811], [-1.75, 3.445, 12.941], [0.097, 5.03, 13.805], [0.052, 10.409, 13.758], [0.062, 7.657, 14.009], [0.078, 1.655, 14.04], [-1.965, 5.652, 15.244], [2.113, 5.684, 15.258], [-1.897, 2.678, 15.547], [-1.98, 8.348, 15.518], [0.079, 4.124, 16.552], [0.062, 9.754, 16.536], [0.082, 1.251, 16.915], [0.062, 6.935, 16.877], [-1.931, 5.529, 17.948], [2.073, 5.542, 17.952], [-1.936, 2.854, 18.194], [-1.932, 8.542, 18.184], [0.071, 4.588, 19.394], [0.07, 10.272, 19.381], [0.076, 1.902, 19.612], [0.068, 7.58, 19.607], [-1.934, 6.178, 20.671], [2.076, 6.183, 20.669], [-1.939, 3.343, 21.012], [-1.931, 9.017, 21.009], [0.072, 4.742, 22.069], [0.07, 10.422, 22.069], [0.072, 1.759, 22.291], [0.072, 7.426, 22.297], [-1.935, 5.694, 23.503], [2.077, 5.695, 23.502], [-1.941, 2.69, 23.735], [-1.93, 8.365, 23.734], [0.071, 4.08, 24.75], [0.07, 9.761, 24.762], [0.071, 1.276, 25.141], [0.071, 6.924, 25.169]]}, "structure_relaxed_in_r2scan": {"lattice_angstrom": [[4.013, 5.676, 0.0], [-4.013, 5.676, 0.0], [0.072, 4.469, 43.344]], "species": ["Sn", "Sn", "Rh", "Rh", "Rh", "Rh", "Sn", "Sn", "Rh", "Rh", "Rh", "Rh", "Ge", "Ge", "Ge", "Ge", "Rh", "Ge", "Ge", "Ge", "Ge", "Ge", "Ge", "Ge", "Ge", "Ge", "Ge", "Ge", "Ge", "Ge", "Ge", "Ge", "Ge", "Ge", "Ge", "Ge", "Ge", "Ge", "Ge", "Ge", "Ge", "Ge", "Ge", "Ge", "Ge", "Ge", "Ge", "Ge", "Ge", "Ge", "Ge", "Ge", "Ge", "Ge", "Ge", "Ge", "Ge", "Ge", "Ge", "Rh", "Ge", "Ge", "Ge", "Rh", "Ge", "Ge", "Rh", "Rh", "Rh", "Rh", "Sn", "Sn", "Rh", "Rh", "Rh", "Rh", "Sn", "Sn", "Rh", "Rh", "Rh", "Rh", "Sn", "Sn", "Rh", "Rh", "Rh", "Rh", "Sn", "Sn", "Rh", "Rh", "Rh", "Rh", "Sn", "Sn", "Rh", "Rh", "Rh", "Rh", "Sn", "Sn", "Rh", "Rh", "Rh", "Rh"], "cartesian_positions_angstrom": [[1.98, 6.748, -17.204], [-1.986, 6.749, -17.203], [-2.003, 4.052, -16.894], [1.996, 4.051, -16.893], [-0.002, 0.197, -15.875], [-0.003, 5.807, -15.785], [-0.002, 8.851, -15.445], [-0.003, 3.167, -15.404], [1.993, 7.346, -14.275], [-1.998, 7.347, -14.274], [-2.178, 4.574, -13.934], [2.175, 4.574, -13.936], [-0.002, 0.549, -13.512], [-0.002, 6.11, -13.438], [1.959, 2.791, -12.098], [2.057, 8.465, -12.098], [0.001, 4.153, -12.139], [0.001, 9.902, -11.937], [-0.0, 5.464, -10.158], [-1.929, 7.061, -10.036], [1.929, 7.06, -10.037], [0.0, 0.083, -10.003], [2.018, 2.829, -8.03], [1.996, 8.505, -8.031], [0.0, 4.236, -8.018], [0.0, 9.953, -8.028], [-2.007, 7.095, -6.02], [2.007, 7.095, -6.02], [-4.013, 5.676, -6.02], [0.0, 5.676, -6.02], [0.0, 9.932, -4.013], [0.0, 4.257, -4.013], [-2.007, 8.514, -4.013], [-2.007, 2.838, -4.013], [-2.007, 7.095, -2.007], [2.007, 7.095, -2.007], [-4.013, 5.676, -2.007], [0.0, 5.676, -2.007], [0.0, 9.932, 0.0], [0.0, 4.257, 0.0], [-2.007, 8.514, 0.0], [-2.007, 2.838, 0.0], [-2.007, 7.095, 2.007], [2.007, 7.095, 2.007], [-4.013, 5.676, 2.007], [0.0, 5.676, 2.007], [0.0, 9.932, 4.013], [0.0, 4.257, 4.013], [-2.007, 8.514, 4.013], [-2.007, 2.838, 4.013], [-2.007, 7.095, 6.02], [2.007, 7.095, 6.02], [-4.013, 5.676, 6.02], [0.0, 5.676, 6.02], [2.026, 2.964, 7.886], [-2.11, 2.698, 8.093], [-0.115, 4.246, 8.244], [-1.508, 6.48, 9.577], [-3.656, 5.28, 8.432], [-0.158, 8.79, 9.454], [-1.115, 1.145, 9.711], [2.224, 4.402, 10.632], [-2.535, 4.242, 10.867], [-0.137, 4.741, 10.796], [0.046, 7.502, 11.624], [0.044, 2.243, 11.598], [2.094, 6.308, 12.134], [-2.118, 6.311, 12.102], [-2.079, 9.071, 12.818], [-1.797, 3.4, 12.946], [0.076, 5.013, 13.765], [0.041, 10.416, 13.762], [0.058, 7.647, 14.048], [0.07, 1.644, 14.048], [-1.956, 5.661, 15.224], [2.08, 5.689, 15.218], [-1.896, 2.671, 15.56], [-2.001, 8.347, 15.52], [0.073, 4.126, 16.552], [0.05, 9.758, 16.524], [0.079, 1.278, 16.909], [0.055, 6.956, 16.905], [-1.946, 5.523, 17.908], [2.077, 5.541, 17.904], [-1.946, 2.87, 18.217], [-1.936, 8.561, 18.202], [0.067, 4.6, 19.36], [0.064, 10.278, 19.373], [0.073, 1.906, 19.615], [0.062, 7.584, 19.614], [-1.934, 6.168, 20.664], [2.071, 6.172, 20.657], [-1.935, 3.334, 21.008], [-1.941, 9.007, 21.005], [0.071, 4.753, 22.042], [0.067, 10.422, 22.052], [0.069, 1.759, 22.293], [0.07, 7.451, 22.299], [-1.934, 5.71, 23.462], [2.073, 5.714, 23.462], [-1.935, 2.686, 23.761], [-1.941, 8.359, 23.759], [0.07, 4.11, 24.715], [0.068, 9.77, 24.736], [0.069, 1.271, 25.14], [0.069, 6.929, 25.144]]}}, {"contact_face": "(001)", "contact_strains_percent": [2.3, -5.0], "area_angstrom2": 68.3, "formula": "Ge84Rh46Sn18", "electron_barrier_eV": 0.61, "hole_barrier_eV": 0.04, "interface_energy_J_per_m2": -0.0, "rough_electron_barriers_at_the_semiconductors_upper_and_lower_faces_from_the_field_in_its_middle_eV": [0.68, 0.55], "k_mesh": [4, 4, 1], "largest_force_eV_per_angstrom": 0.072, "relaxation_settled": true, "thickest_mixed_layer_angstrom": 2.0, "contact_atoms": 64, "contact_atoms_over_3.6_angstrom_from_the_semiconductors": 33, "structure_from_the_learned_potential": {"lattice_angstrom": [[4.013, 5.676, 0.0], [-8.027, 5.676, 0.0], [-0.52, 3.871, 42.003]], "species": ["Sn", "Sn", "Sn", "Rh", "Rh", "Rh", "Rh", "Rh", "Sn", "Sn", "Rh", "Sn", "Rh", "Ge", "Rh", "Ge", "Ge", "Rh", "Ge", "Rh", "Rh", "Rh", "Rh", "Rh", "Ge", "Ge", "Ge", "Ge", "Ge", "Ge", "Ge", "Ge", "Ge", "Ge", "Ge", "Ge", "Ge", "Ge", "Ge", "Ge", "Ge", "Ge", "Ge", "Ge", "Ge", "Ge", "Ge", "Ge", "Ge", "Ge", "Ge", "Ge", "Ge", "Ge", "Ge", "Ge", "Ge", "Ge", "Ge", "Ge", "Ge", "Ge", "Ge", "Ge", "Ge", "Ge", "Ge", "Ge", "Ge", "Ge", "Ge", "Ge", "Ge", "Ge", "Ge", "Ge", "Ge", "Ge", "Ge", "Ge", "Ge", "Ge", "Ge", "Ge", "Ge", "Ge", "Ge", "Ge", "Ge", "Ge", "Ge", "Ge", "Ge", "Ge", "Ge", "Ge", "Ge", "Ge", "Rh", "Rh", "Ge", "Ge", "Ge", "Rh", "Rh", "Ge", "Ge", "Ge", "Rh", "Rh", "Rh", "Rh", "Sn", "Sn", "Sn", "Rh", "Rh", "Rh", "Rh", "Rh", "Rh", "Sn", "Sn", "Sn", "Rh", "Rh", "Rh", "Rh", "Rh", "Rh", "Sn", "Sn", "Sn", "Rh", "Rh", "Rh", "Rh", "Rh", "Rh", "Sn", "Sn", "Sn", "Rh", "Rh", "Rh", "Rh", "Rh", "Rh"], "cartesian_positions_angstrom": [[-3.266, 9.694, -18.603], [-0.583, 2.104, -18.508], [-1.846, 5.949, -18.49], [-4.777, 4.876, -18.324], [0.637, 6.798, -18.139], [1.91, 2.955, -18.087], [-1.887, 8.204, -16.93], [-7.052, 6.058, -16.91], [-3.173, 3.39, -16.886], [-4.416, 7.031, -16.859], [-0.526, 4.397, -16.793], [2.166, 5.156, -16.743], [-1.319, 1.85, -15.883], [1.07, 2.578, -15.72], [-4.887, 4.82, -15.422], [-3.242, 9.759, -15.355], [-1.846, 5.256, -14.837], [0.494, 6.044, -14.695], [-0.951, 7.996, -14.657], [-3.257, 7.348, -14.47], [-7.354, 6.144, -13.979], [2.618, 3.974, -13.986], [-2.895, 3.263, -13.92], [-0.108, 3.324, -13.661], [-1.549, 1.241, -13.496], [-4.886, 5.928, -13.331], [0.834, 5.142, -12.468], [-6.26, 7.903, -12.464], [-2.375, 8.273, -12.18], [-3.828, 10.241, -12.176], [-4.276, 4.015, -11.949], [-1.666, 3.385, -11.691], [0.05, 5.728, -10.166], [-2.091, 6.985, -10.118], [-6.044, 7.111, -10.081], [3.97, 5.712, -10.008], [-4.089, 5.555, -9.994], [-1.986, 1.553, -10.018], [-2.027, 8.448, -8.081], [0.028, 4.307, -8.088], [2.012, 2.846, -8.057], [-4.004, 9.93, -8.035], [-1.98, 2.875, -7.982], [-4.038, 4.206, -7.972], [-2.007, 7.095, -6.02], [-6.02, 7.095, -6.02], [2.007, 7.095, -6.02], [-4.013, 5.676, -6.02], [-8.027, 5.676, -6.02], [0.0, 5.676, -6.02], [-4.013, 4.257, -4.013], [-4.013, 9.932, -4.013], [0.0, 4.257, -4.013], [-2.007, 8.514, -4.013], [-6.02, 8.514, -4.013], [-2.007, 2.838, -4.013], [-2.007, 7.095, -2.007], [-6.02, 7.095, -2.007], [2.007, 7.095, -2.007], [-4.013, 5.676, -2.007], [-8.027, 5.676, -2.007], [0.0, 5.676, -2.007], [-4.013, 4.257, 0.0], [-4.013, 9.932, 0.0], [0.0, 4.257, 0.0], [-2.007, 8.514, 0.0], [-6.02, 8.514, 0.0], [-2.007, 2.838, 0.0], [-2.007, 7.095, 2.007], [-6.02, 7.095, 2.007], [2.007, 7.095, 2.007], [-4.013, 5.676, 2.007], [-8.027, 5.676, 2.007], [0.0, 5.676, 2.007], [-4.013, 4.257, 4.013], [-4.013, 9.932, 4.013], [0.0, 4.257, 4.013], [-2.007, 8.514, 4.013], [-6.02, 8.514, 4.013], [-2.007, 2.838, 4.013], [-2.007, 7.095, 6.02], [-6.02, 7.095, 6.02], [2.007, 7.095, 6.02], [-4.013, 5.676, 6.02], [-8.027, 5.676, 6.02], [0.0, 5.676, 6.02], [-2.025, 2.808, 7.982], [-4.008, 4.239, 8.022], [-4.007, 9.967, 8.039], [-2.024, 8.518, 8.038], [-0.038, 4.259, 8.052], [2.018, 2.876, 8.072], [0.025, 0.151, 9.949], [-2.038, 7.083, 10.061], [-2.045, 1.563, 10.096], [0.036, 5.661, 10.118], [-5.996, 7.298, 10.23], [-3.554, 4.925, 10.344], [-4.025, 6.909, 11.654], [-2.482, 3.272, 11.784], [-0.18, 3.803, 11.932], [-7.058, 5.223, 12.123], [-1.931, 8.567, 12.136], [-1.232, 5.992, 12.578], [1.31, 1.991, 12.573], [1.466, 6.894, 13.162], [-4.767, 8.86, 13.201], [-3.44, 5.062, 13.278], [0.984, 4.607, 13.888], [-0.315, 8.466, 13.901], [3.603, 5.488, 14.08], [-2.989, 7.442, 14.28], [0.161, 2.221, 15.133], [-0.976, 5.943, 15.269], [-2.419, 9.843, 15.304], [-5.348, 8.75, 15.515], [1.613, 6.925, 15.579], [-3.93, 4.993, 15.6], [-0.924, 8.161, 16.696], [-6.348, 6.341, 16.722], [0.43, 4.326, 16.744], [-3.757, 7.216, 16.961], [2.982, 5.236, 16.974], [-2.407, 3.42, 16.975], [-0.45, 1.963, 17.985], [-1.748, 5.762, 17.968], [-3.063, 9.536, 18.034], [0.918, 6.697, 18.363], [-4.429, 4.809, 18.377], [-5.767, 8.584, 18.39], [0.269, 4.357, 19.419], [-1.038, 8.125, 19.434], [-6.402, 6.226, 19.416], [-2.268, 3.454, 19.654], [-3.561, 7.21, 19.64], [3.098, 5.361, 19.649], [0.045, 2.135, 20.772], [-1.291, 5.916, 20.84], [-2.598, 9.7, 20.852], [1.542, 6.925, 21.11], [-3.801, 5.021, 21.135], [-5.13, 8.818, 21.033], [0.894, 4.578, 22.142], [-0.436, 8.329, 22.203], [-5.778, 6.455, 22.134], [-1.802, 3.581, 22.53], [-3.103, 7.433, 22.473], [3.586, 5.509, 22.506]]}, "structure_relaxed_in_r2scan": {"lattice_angstrom": [[4.013, 5.676, 0.0], [-8.027, 5.676, 0.0], [-0.483, 3.864, 41.956]], "species": ["Sn", "Sn", "Sn", "Rh", "Rh", "Rh", "Rh", "Rh", "Sn", "Sn", "Rh", "Sn", "Rh", "Ge", "Rh", "Ge", "Ge", "Rh", "Ge", "Rh", "Rh", "Rh", "Rh", "Rh", "Ge", "Ge", "Ge", "Ge", "Ge", "Ge", "Ge", "Ge", "Ge", "Ge", "Ge", "Ge", "Ge", "Ge", "Ge", "Ge", "Ge", "Ge", "Ge", "Ge", "Ge", "Ge", "Ge", "Ge", "Ge", "Ge", "Ge", "Ge", "Ge", "Ge", "Ge", "Ge", "Ge", "Ge", "Ge", "Ge", "Ge", "Ge", "Ge", "Ge", "Ge", "Ge", "Ge", "Ge", "Ge", "Ge", "Ge", "Ge", "Ge", "Ge", "Ge", "Ge", "Ge", "Ge", "Ge", "Ge", "Ge", "Ge", "Ge", "Ge", "Ge", "Ge", "Ge", "Ge", "Ge", "Ge", "Ge", "Ge", "Ge", "Ge", "Ge", "Ge", "Ge", "Ge", "Rh", "Rh", "Ge", "Ge", "Ge", "Rh", "Rh", "Ge", "Ge", "Ge", "Rh", "Rh", "Rh", "Rh", "Sn", "Sn", "Sn", "Rh", "Rh", "Rh", "Rh", "Rh", "Rh", "Sn", "Sn", "Sn", "Rh", "Rh", "Rh", "Rh", "Rh", "Rh", "Sn", "Sn", "Sn", "Rh", "Rh", "Rh", "Rh", "Rh", "Rh", "Sn", "Sn", "Sn", "Rh", "Rh", "Rh", "Rh", "Rh", "Rh"], "cartesian_positions_angstrom": [[-3.294, 9.683, -18.571], [-0.603, 2.114, -18.497], [-1.853, 5.959, -18.479], [-4.827, 4.884, -18.314], [0.638, 6.812, -18.138], [1.885, 2.973, -18.073], [-1.889, 8.197, -16.911], [-7.112, 6.08, -16.906], [-3.195, 3.398, -16.868], [-4.434, 7.032, -16.84], [-0.53, 4.417, -16.768], [2.139, 5.172, -16.701], [-1.339, 1.873, -15.854], [1.072, 2.589, -15.724], [-4.93, 4.806, -15.449], [-3.283, 9.761, -15.342], [-1.858, 5.282, -14.824], [0.491, 6.023, -14.599], [-0.968, 7.962, -14.637], [-3.277, 7.348, -14.435], [-7.366, 6.116, -13.916], [2.586, 4.04, -13.971], [-2.899, 3.269, -13.967], [-0.1, 3.294, -13.695], [-1.565, 1.236, -13.419], [-4.875, 5.834, -13.339], [0.698, 5.08, -12.389], [-6.205, 7.889, -12.522], [-2.389, 8.268, -12.159], [-3.862, 10.21, -12.134], [-4.264, 3.972, -11.919], [-1.702, 3.394, -11.71], [0.058, 5.778, -10.08], [-2.097, 6.998, -10.087], [-6.018, 7.107, -10.106], [3.988, 5.708, -9.99], [-4.074, 5.544, -9.964], [-1.957, 1.551, -10.007], [-2.026, 8.452, -8.059], [0.046, 4.298, -8.068], [2.029, 2.841, -8.061], [-3.993, 9.929, -8.019], [-1.966, 2.882, -7.981], [-4.034, 4.197, -7.958], [-2.007, 7.095, -6.02], [-6.02, 7.095, -6.02], [2.007, 7.095, -6.02], [-4.013, 5.676, -6.02], [-8.027, 5.676, -6.02], [0.0, 5.676, -6.02], [-4.013, 4.257, -4.013], [-4.013, 9.932, -4.013], [0.0, 4.257, -4.013], [-2.007, 8.514, -4.013], [-6.02, 8.514, -4.013], [-2.007, 2.838, -4.013], [-2.007, 7.095, -2.007], [-6.02, 7.095, -2.007], [2.007, 7.095, -2.007], [-4.013, 5.676, -2.007], [-8.027, 5.676, -2.007], [0.0, 5.676, -2.007], [-4.013, 4.257, 0.0], [-4.013, 9.932, 0.0], [0.0, 4.257, 0.0], [-2.007, 8.514, 0.0], [-6.02, 8.514, 0.0], [-2.007, 2.838, 0.0], [-2.007, 7.095, 2.007], [-6.02, 7.095, 2.007], [2.007, 7.095, 2.007], [-4.013, 5.676, 2.007], [-8.027, 5.676, 2.007], [0.0, 5.676, 2.007], [-4.013, 4.257, 4.013], [-4.013, 9.932, 4.013], [0.0, 4.257, 4.013], [-2.007, 8.514, 4.013], [-6.02, 8.514, 4.013], [-2.007, 2.838, 4.013], [-2.007, 7.095, 6.02], [-6.02, 7.095, 6.02], [2.007, 7.095, 6.02], [-4.013, 5.676, 6.02], [-8.027, 5.676, 6.02], [0.0, 5.676, 6.02], [-2.021, 2.803, 7.976], [-4.002, 4.231, 7.993], [-4.027, 9.969, 8.014], [-2.036, 8.545, 8.004], [-0.043, 4.26, 8.075], [2.012, 2.869, 8.074], [0.03, 0.155, 9.909], [-2.048, 7.145, 10.04], [-2.024, 1.581, 10.093], [-0.002, 5.735, 10.121], [-6.006, 7.297, 10.232], [-3.576, 4.96, 10.317], [-4.016, 6.955, 11.642], [-2.541, 3.264, 11.805], [-0.256, 3.696, 12.023], [-7.115, 5.197, 12.09], [-1.931, 8.59, 12.129], [-1.163, 5.983, 12.502], [1.307, 1.947, 12.6], [1.426, 6.878, 13.148], [-4.786, 8.843, 13.204], [-3.456, 5.094, 13.262], [0.968, 4.589, 13.919], [-0.312, 8.462, 13.895], [3.586, 5.474, 14.082], [-2.964, 7.403, 14.258], [0.144, 2.188, 15.157], [-0.986, 5.932, 15.253], [-2.408, 9.86, 15.249], [-5.354, 8.728, 15.509], [1.584, 6.895, 15.578], [-3.927, 4.976, 15.598], [-0.952, 8.165, 16.678], [-6.339, 6.321, 16.736], [0.475, 4.325, 16.711], [-3.754, 7.201, 16.946], [3.001, 5.23, 16.964], [-2.43, 3.391, 16.974], [-0.435, 1.968, 17.962], [-1.746, 5.734, 17.935], [-3.062, 9.531, 18.02], [0.926, 6.691, 18.345], [-4.417, 4.792, 18.372], [-5.75, 8.58, 18.373], [0.276, 4.348, 19.379], [-1.042, 8.107, 19.396], [-6.407, 6.218, 19.391], [-2.245, 3.451, 19.651], [-3.562, 7.201, 19.628], [3.103, 5.355, 19.644], [0.056, 2.14, 20.764], [-1.291, 5.905, 20.808], [-2.604, 9.681, 20.819], [1.555, 6.923, 21.092], [-3.784, 5.012, 21.124], [-5.121, 8.812, 21.018], [0.897, 4.57, 22.112], [-0.439, 8.318, 22.16], [-5.771, 6.446, 22.086], [-1.785, 3.565, 22.508], [-3.093, 7.428, 22.462], [3.593, 5.503, 22.483]]}}, {"contact_face": "(010)", "contact_strains_percent": [2.3, -0.3], "area_angstrom2": 45.6, "formula": "Ge51Rh36Sn15", "electron_barrier_eV": 0.64, "hole_barrier_eV": 0.02, "interface_energy_J_per_m2": 0.3, "rough_electron_barriers_at_the_semiconductors_upper_and_lower_faces_from_the_field_in_its_middle_eV": [0.77, 0.5], "k_mesh": [6, 4, 1], "largest_force_eV_per_angstrom": 0.032, "relaxation_settled": true, "thickest_mixed_layer_angstrom": 2.6, "contact_atoms": 51, "contact_atoms_over_3.6_angstrom_from_the_semiconductors": 30, "structure_from_the_learned_potential": {"lattice_angstrom": [[0.0, 5.676, 0.0], [-8.027, 0.0, 0.0], [-2.288, 1.782, 42.855]], "species": ["Rh", "Rh", "Sn", "Sn", "Rh", "Rh", "Ge", "Rh", "Rh", "Sn", "Rh", "Ge", "Ge", "Rh", "Rh", "Ge", "Rh", "Ge", "Ge", "Ge", "Ge", "Ge", "Ge", "Ge", "Ge", "Ge", "Ge", "Ge", "Ge", "Ge", "Ge", "Ge", "Ge", "Ge", "Ge", "Ge", "Ge", "Ge", "Ge", "Ge", "Ge", "Ge", "Ge", "Ge", "Ge", "Ge", "Ge", "Ge", "Ge", "Ge", "Ge", "Ge", "Ge", "Ge", "Ge", "Ge", "Ge", "Ge", "Ge", "Ge", "Ge", "Ge", "Rh", "Rh", "Ge", "Ge", "Rh", "Sn", "Rh", "Rh", "Rh", "Sn", "Sn", "Sn", "Rh", "Rh", "Rh", "Rh", "Rh", "Rh", "Rh", "Rh", "Sn", "Sn", "Rh", "Sn", "Rh", "Rh", "Sn", "Rh", "Rh", "Rh", "Rh", "Rh", "Sn", "Sn", "Rh", "Sn", "Rh", "Rh", "Sn", "Rh"], "cartesian_positions_angstrom": [[-5.914, 0.228, -16.22], [-0.753, 3.051, -16.187], [-6.074, 2.891, -16.151], [-0.651, 0.018, -16.054], [-3.154, 1.086, -16.033], [-3.587, 3.982, -15.836], [-4.702, 5.378, -14.158], [-7.58, 1.477, -14.121], [-7.01, 4.329, -14.084], [-2.05, 2.644, -13.988], [-4.73, 2.102, -13.893], [-0.626, 5.573, -12.708], [-6.588, 2.753, -12.311], [-6.131, 0.222, -11.834], [-2.72, 0.951, -11.866], [-4.17, 2.839, -11.618], [-1.96, 3.897, -11.573], [-4.102, 5.152, -10.54], [-7.7, 4.4, -10.524], [-1.416, 1.928, -10.143], [-6.945, 1.639, -10.005], [-4.043, 4.308, -8.148], [-8.016, 4.271, -8.001], [-6.035, 2.819, -8.001], [-2.027, 2.883, -7.987], [-6.02, 1.419, -6.02], [-2.007, 1.419, -6.02], [-4.013, 0.0, -6.02], [0.0, 0.0, -6.02], [-4.013, 4.257, -4.013], [0.0, 4.257, -4.013], [-2.007, 2.838, -4.013], [-6.02, 2.838, -4.013], [-2.007, 1.419, -2.007], [-6.02, 1.419, -2.007], [0.0, 0.0, -2.007], [-4.013, 0.0, -2.007], [0.0, 4.257, 0.0], [-4.013, 4.257, 0.0], [-6.02, 2.838, 0.0], [-2.007, 2.838, 0.0], [-6.02, 1.419, 2.007], [-2.007, 1.419, 2.007], [-4.013, 0.0, 2.007], [0.0, 0.0, 2.007], [-4.013, 4.257, 4.013], [0.0, 4.257, 4.013], [-2.007, 2.838, 4.013], [-6.02, 2.838, 4.013], [-2.007, 1.419, 6.02], [-6.02, 1.419, 6.02], [0.0, 0.0, 6.02], [-4.013, 0.0, 6.02], [-6.025, 2.883, 7.961], [-0.023, 4.228, 7.986], [-4.028, 4.333, 8.111], [-2.02, 2.784, 8.107], [-6.2, 1.733, 10.108], [-7.618, 5.314, 10.136], [-4.187, 0.176, 10.128], [-1.999, 1.334, 10.17], [-1.559, 3.125, 11.818], [-6.98, 3.47, 11.873], [-1.066, 5.548, 12.024], [-4.706, 4.302, 12.042], [-6.963, 1.127, 12.679], [-2.964, 3.965, 13.666], [-3.199, 1.039, 13.916], [-0.769, 2.013, 13.948], [-5.652, 5.296, 14.036], [-5.458, 2.506, 14.092], [-0.294, 4.546, 14.29], [-6.922, 1.229, 16.078], [-4.3, 3.96, 16.118], [-1.487, 0.309, 16.152], [-1.785, 3.113, 16.261], [-4.267, 1.029, 16.319], [-6.959, 3.911, 16.36], [-3.128, 4.83, 18.307], [-5.435, 2.719, 18.339], [-5.865, 5.572, 18.325], [-0.152, 1.935, 18.285], [-0.485, 4.652, 18.321], [-2.824, 1.83, 18.356], [-1.452, 0.359, 20.421], [-4.441, 4.043, 20.438], [-1.828, 3.192, 20.428], [-4.221, 1.052, 20.441], [-6.867, 1.217, 20.436], [-7.091, 3.906, 20.413], [-3.07, 4.833, 22.536], [-5.462, 2.675, 22.531], [-5.84, 5.511, 22.519], [-0.212, 1.991, 22.537], [-0.438, 4.688, 22.519], [-2.853, 1.844, 22.546], [-1.44, 0.352, 24.642], [-4.457, 4.052, 24.625], [-1.837, 3.174, 24.649], [-4.228, 1.069, 24.665], [-6.828, 1.171, 24.616], [-7.088, 3.875, 24.58]]}, "structure_relaxed_in_r2scan": {"lattice_angstrom": [[0.0, 5.676, 0.0], [-8.027, 0.0, 0.0], [-2.252, 1.755, 42.831]], "species": ["Rh", "Rh", "Sn", "Sn", "Rh", "Rh", "Ge", "Rh", "Rh", "Sn", "Rh", "Ge", "Ge", "Rh", "Rh", "Ge", "Rh", "Ge", "Ge", "Ge", "Ge", "Ge", "Ge", "Ge", "Ge", "Ge", "Ge", "Ge", "Ge", "Ge", "Ge", "Ge", "Ge", "Ge", "Ge", "Ge", "Ge", "Ge", "Ge", "Ge", "Ge", "Ge", "Ge", "Ge", "Ge", "Ge", "Ge", "Ge", "Ge", "Ge", "Ge", "Ge", "Ge", "Ge", "Ge", "Ge", "Ge", "Ge", "Ge", "Ge", "Ge", "Ge", "Rh", "Rh", "Ge", "Ge", "Rh", "Sn", "Rh", "Rh", "Rh", "Sn", "Sn", "Sn", "Rh", "Rh", "Rh", "Rh", "Rh", "Rh", "Rh", "Rh", "Sn", "Sn", "Rh", "Sn", "Rh", "Rh", "Sn", "Rh", "Rh", "Rh", "Rh", "Rh", "Sn", "Sn", "Rh", "Sn", "Rh", "Rh", "Sn", "Rh"], "cartesian_positions_angstrom": [[-5.956, 0.236, -16.176], [-0.783, 3.071, -16.161], [-6.131, 2.869, -16.123], [-0.682, 0.017, -16.049], [-3.155, 1.07, -16.041], [-3.673, 3.978, -15.832], [-4.702, 5.363, -14.136], [-7.668, 1.468, -14.098], [-6.979, 4.299, -14.043], [-2.119, 2.651, -13.988], [-4.754, 2.073, -13.884], [-0.64, 5.5, -12.721], [-6.602, 2.723, -12.265], [-6.079, 0.232, -11.86], [-2.695, 0.929, -11.866], [-4.177, 2.809, -11.598], [-1.968, 3.841, -11.585], [-4.085, 5.132, -10.55], [-7.709, 4.46, -10.512], [-1.403, 1.896, -10.127], [-6.942, 1.566, -9.98], [-4.032, 4.3, -8.148], [-7.982, 4.27, -7.993], [-6.019, 2.805, -8.003], [-2.007, 2.883, -7.989], [-6.02, 1.419, -6.02], [-2.007, 1.419, -6.02], [-4.013, 0.0, -6.02], [0.0, 0.0, -6.02], [-4.013, 4.257, -4.013], [0.0, 4.257, -4.013], [-2.007, 2.838, -4.013], [-6.02, 2.838, -4.013], [-2.007, 1.419, -2.007], [-6.02, 1.419, -2.007], [0.0, 0.0, -2.007], [-4.013, 0.0, -2.007], [0.0, 4.257, 0.0], [-4.013, 4.257, 0.0], [-6.02, 2.838, 0.0], [-2.007, 2.838, 0.0], [-6.02, 1.419, 2.007], [-2.007, 1.419, 2.007], [-4.013, 0.0, 2.007], [0.0, 0.0, 2.007], [-4.013, 4.257, 4.013], [0.0, 4.257, 4.013], [-2.007, 2.838, 4.013], [-6.02, 2.838, 4.013], [-2.007, 1.419, 6.02], [-6.02, 1.419, 6.02], [0.0, 0.0, 6.02], [-4.013, 0.0, 6.02], [-6.016, 2.899, 7.973], [-0.024, 4.233, 7.993], [-4.027, 4.348, 8.093], [-2.035, 2.806, 8.078], [-6.203, 1.742, 10.115], [-7.822, 5.529, 10.047], [-4.206, 0.194, 10.082], [-2.0, 1.346, 10.117], [-1.49, 3.097, 11.812], [-6.916, 3.37, 11.992], [-1.069, 5.523, 12.087], [-4.655, 4.284, 11.974], [-6.961, 1.051, 12.728], [-2.971, 3.829, 13.65], [-3.147, 0.943, 13.905], [-0.73, 1.99, 14.024], [-5.598, 5.206, 14.02], [-5.419, 2.425, 14.144], [-0.287, 4.518, 14.285], [-6.893, 1.185, 16.106], [-4.331, 3.925, 16.145], [-1.415, 0.268, 16.191], [-1.853, 3.083, 16.279], [-4.235, 0.975, 16.312], [-7.004, 3.866, 16.364], [-3.111, 4.814, 18.332], [-5.403, 2.679, 18.326], [-5.888, 5.539, 18.322], [-0.164, 1.931, 18.32], [-0.478, 4.628, 18.341], [-2.818, 1.792, 18.363], [-1.43, 0.348, 20.432], [-4.465, 4.019, 20.429], [-1.863, 3.18, 20.429], [-4.221, 1.027, 20.458], [-6.849, 1.168, 20.429], [-7.096, 3.843, 20.427], [-3.073, 4.814, 22.524], [-5.435, 2.663, 22.541], [-5.86, 5.496, 22.522], [-0.193, 1.995, 22.517], [-0.447, 4.682, 22.517], [-2.83, 1.824, 22.541], [-1.394, 0.326, 24.646], [-4.459, 4.042, 24.628], [-1.863, 3.138, 24.639], [-4.224, 1.054, 24.628], [-6.827, 1.175, 24.623], [-7.103, 3.868, 24.561]]}}], "notes_on_the_results": {"notes": ["at hole barriers under 0.02 eV the Fermi level is inside r²SCAN's own valence band, whose holes may hold the barrier up", "in all of its cells the two crystals have mixed, so the interface isn't abrupt: the barrier there is that of the mixed layer found, and not of the contact's own crystal and face, and the interface energy includes the heat of that reaction, as far as this thin cell and short search let it go", "the search could add or remove atoms at the chemical potentials given, as if from a reservoir, and the interface energy includes what that gained; had the two crystals been their only source, with pure elements left over, the same cells would give 0.45 J/m², or less if those elements reacted in turn"]}, "run_times": ["structure search with the learned potential PET-MAD, 3 runs (102 to 148 atoms): 452 to 1,243 s each on 16 vCPUs (AMD EPYC).", "r²SCAN relaxation in our DFT code, 3 runs (102 to 148 atoms): 113 to 332 s each on 16 vCPUs (AMD EPYC).", "r²SCAN single point in our DFT code (106 atoms): 547 s on 16 vCPUs (AMD EPYC).", "r²SCAN single point in our DFT code (148 atoms): 161 s on 60 vCPUs (AMD EPYC).", "r²SCAN single point in our DFT code (102 atoms): 168 s on 16 vCPUs (AMD EPYC)."]}